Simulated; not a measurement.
{"formula": "ScNi4Au", "space_group": "F-43m", "property": "a calculation that gave no result", "of": {"calculation": "a search for hops corrected by DFT", "settings": {"ion": "Ni", "by": "interstitial", "directions": 1}}, "method": {"name": "a search for hops corrected by DFT, for the crystal as relaxed in r²SCAN", "program": "UPET 0.3.1, and the DFT code"}, "caution": "The crystal's structure or ground state is in some doubt; see the notes after the results.", "structure": {"cell": {"a": 6.765}, "sites": [["Sc", "4a", 0, 0, 0], ["Ni", "16e", 0.6245, 0.6245, 0.6245], ["Au", "4c", 0.25, 0.25, 0.25]], "relaxed_in": "r²SCAN", "starting_structure": "a calculated one from the Materials Project"}, "ground_state": {"method": "r²SCAN", "program": "dft", "energy_above_hull_meV_per_atom": 0, "magnetic_order": "ferromagnetic", "kind_of_order_is_decided_in_this_method": false}, "notes_on_the_results": {"notes": ["No barrier is given for interstitial Ni, since one candidate hop's saddle wasn't reached or wasn't sought, and the learned potential's rough energy halfway along it, 0.33 eV in this supercell, leaves open that this hop gives a lower path, once 0.24 eV is allowed for that energy's error. The search ran in the learned potential PET-OMat, in a supercell of 48 atoms that repeats every 9.6 Å, with the crystal's lattice held. The interstitial is neutral, since the crystal is a metal. As the potential relaxes it in this supercell, without DFT, the interstitial can rest in several forms. Form A is at (0.17, 0.39, 0.44), with 1 Sc at 2.09 Å, 3 Ni at 2.19 to 2.30 Å and 1 Au at 2.29 Å. Form B, which is 0.44 eV higher, is at (0.10, 0.10, 0.90), with 1 Sc at 2.05 Å and 3 Ni at 2.20 Å. Energies are counted from the interstitial's lowest form, and the potential's values, in the same supercell, are in brackets. Those values, all of the potential's other figures below and the lengths of the hops come from structures that the potential relaxed and DFT didn't. The interstitial's hops calculated in r²SCAN are one from form A to form A, of 2.76 Å, with its saddle at 0.11 eV (0.12); one from form A to form A, of 1.69 Å along ⟨210⟩, at 0.11 eV (0.11); one from form A to form A, of 2.15 Å, at 0.35 eV (0.30); one from form A to form A, of 2.62 Å along ⟨110⟩, at 0.35 eV (0.30); one from form A to form A, in which 2 atoms move together, by 2.17 and 1.85 Å, at 0.39 eV (0.36); one from form A to form A, in which 2 atoms move together, by 1.85 and 1.85 Å, at 0.45 eV (0.36). For the saddle at 0.11 eV, the saddle at 0.35 eV, the saddle at 0.45 eV, the saddle at 0.35 eV and the saddle at 0.11 eV, DFT's energy is that of a structure which the potential relaxed and DFT didn't. The potential's own energies, on structures that it relaxed and DFT didn't, give 0.30 eV in this supercell. Taken as they stand, DFT's give a path in all three directions at 0.35 eV. That figure is at best an upper limit, and doesn't count as a value. As the potential relaxes it, form A has equivalent places 0.6 Å apart, which the search counts as one. No saddle was sought for the step between them, so if the path needs that step, the barrier may be higher. The potential's own figures are also in doubt, since the top of a hop that may decide the barrier changes from 0.30 to 0.00 eV between supercells of 48 and 288 atoms. Within one search, any second potential only recalculates the energies, with no atom moved, and its figures aren't given here.", "The remaining notes are on the crystal's structure and ground state.", "The magnetic order is undecided, since the lowest states are too close to rank with confidence. DFT often gives a metal weak moments that the real one lacks, so this one's may not be real."]}, "run_times": {"this_calculation": ["The learned potential PET-OMat, relaxations and nudged elastic bands for an interstitial's hops, then single points of the smaller cell in MACE-MPA-0 (49 atoms, at least 11 paths, minima and saddles relaxed again with 289 atoms): 15 min on 16 vCPUs (Intel Xeon).", "The learned potential PET-OMat, finite-difference Hessian to precondition DFT's steps, 7 runs (49 atoms): 23 to 34 s each on 4 vCPUs, summing to 3.3 min.", "r²SCAN single point, 9 runs (49 atoms, 5×5×5 k-mesh, spin-polarised): 2.0 to 21 min each on 16 vCPUs, summing to 55 min.", "Together these used 19 vCPU-hours."]}}